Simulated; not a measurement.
{"formula": "Ni2CuGa", "space_group": "Pmmn", "property": "electric field gradients and quadrupole couplings", "method": {"name": "r²SCAN", "program": "our DFT code", "known_error": "In our tests on 74 crystals, 83 quadrupole couplings of various elements lay typically 10% from the measured ones, and within 25% four times in five, though small ones can be far off."}, "notes": ["The gradients are for atoms at rest. Vzz is the tensor's principal value of largest size. A coupling is the size of eQVzz/h, for the isotope's tabulated quadrupole moment Q (Stone, IAEA, INDC(NDS)-0833, 2021).", "The gradient at Ni is less sure than the known error says. In our repeats of gradients over 0.3 × 10²¹ V/m² that passed our other checks, our DFT code's and VASP's sizes differed by over a quarter at 17 of 48 sites of Ni and 12 of 44 of Ir, against 4% of all others."], "caution": "Some of these results are doubtful; see the notes after them.", "structure": {"origin_choice": 2, "cell": {"a": 4.102, "b": 5.29, "c": 4.176}, "sites": [["Ni", "4e", 0.25, 0.5004, 0.2047], ["Cu", "2a", 0.25, 0.25, 0.7077], ["Ga", "2b", 0.25, 0.75, 0.7083]], "relaxed_in": "r²SCAN", "starting_structure": "a calculated one from the Alexandria database"}, "values": {"sites": {"Ni": {"Vzz_1e21_V_per_m2": 0.62, "asymmetry": 0.61, "isotope": "61Ni", "quadrupole_coupling_size_MHz": 2.43, "highest_NQR_line_MHz": 1.29}, "Cu": {"Vzz_1e21_V_per_m2": 0.67, "asymmetry": 0.21, "Vzz_axis": "along b (towards a neighbouring Ga)", "isotope": "63Cu", "quadrupole_coupling_size_MHz": 3.59, "highest_NQR_line_MHz": 1.81}, "Ga": {"Vzz_1e21_V_per_m2": 0.69, "asymmetry": 0.33, "isotope": "69Ga", "quadrupole_coupling_size_MHz": 2.87, "highest_NQR_line_MHz": 1.46}}}, "ground_state": {"method": "r²SCAN", "program": "our DFT code", "energy_above_hull_meV_per_atom": 15, "magnetic_order": "none"}, "notes_on_the_results": {"notes": ["At Cu, a coarser mesh of k-points changes the gradient by 7%.", "By Löwdin's projections, Cu's d orbitals hold 9.72 electrons, and dxy + dx²−y² − (dxz + dyz)/2 − dz² is +0.01, with z along the axis of Vzz. These counts move charge from anions to cations, so they compare only between sites with like neighbours, and to about 0.03 electron. A positive imbalance makes Vzz more positive, but uneven p orbitals, which aren't counted, often outweigh it.", "At Ni and Ga, a coarser mesh of k-points may change the gradient by up to a quarter, or by 0.04 × 10²¹ V/m² where it is small.", "The remaining notes are on the crystal's structure and ground state.", "The crystal lies 15 meV per atom above another structure of this formula, one from our own calculations in space group I4/mmm."]}, "run_times": {"this_property": ["Our DFT code, r²SCAN single point with electric field gradients, 2 runs (8 atoms): 16 s (2,028 k-points) and 25 s (4,312 k-points) on 16 vCPUs (AMD EPYC).", "Our DFT code, r²SCAN single point (8 atoms, 972 k-points): 37 s on 4 vCPUs (AMD EPYC).", "Together these used 13 vCPU-minutes."]}}